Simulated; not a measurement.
{"formula": "SrCl2", "space_group": "Fm-3m", "property": "the bulk modulus, at the volume where the RPA's energy is least", "method": {"name": "the RPA on the bulk modulus, starting from the crystal as relaxed in r²SCAN+rVV10", "program": "VASP 6.6.1; our DFT code", "by_quantity": ["bulk modulus: RPA"], "in_general": "Exact exchange plus correlation in the random-phase approximation (RPA), on r²SCAN's orbitals, at five volumes, without vibrations. The ground state's own method gives the curve's shape. Against measurements listed by Goldzak et al. (2022) and Levämäki et al. (2014), it missed on average by 2% for seven simple insulators, 4% for ten nonmagnetic transition metals and 7% for five soft metals. r²SCAN missed by 3, 8 and 6%. VASP gives the exchange and correlation energies, or our DFT code for a soft metal, and in a check the other repeats them. Our own scripts choose the cells, combine and extrapolate the runs, and fit the curve.", "caveats": ["The error is judged from the energies' scatter and their changes with the settings, and from the error of the volume, on which a modulus depends steeply. It leaves out the RPA's own error."]}, "notes": ["VASP calculated the energy by the RPA, with exact exchange, on r²SCAN's orbitals, at 22.90, 25.31, 27.97, 30.91 and 34.16 Å³ per atom.", "The error is judged from the energies' scatter and their changes with the settings, and from the error of the volume, on which a modulus depends steeply. It leaves out the RPA's own error. The calculations went as far as 64 k-points."], "structure": {"cell": {"a": 6.95}, "sites": [["Sr", "4a", 0, 0, 0], ["Cl", "8c", 0.25, 0.25, 0.25]], "relaxed_in": "r²SCAN+rVV10", "starting_structure": "a measured one from the Crystallography Open Database"}, "values": {"bulk_modulus_by_the_RPA_in_GPa": 39}, "notes_on_the_results": {"notes": ["Bulk modulus by the RPA: 39 ± 3 GPa, at zero pressure and without vibrations. That is at 27.85 Å³ per atom, where its energy is least.", "From the same cells r²SCAN+rVV10 gives 40 GPa, at its own 27.97 Å³ per atom. The two methods' own moduli differ by no more than the error, so this doesn't settle which is the larger.", "At those volumes the RPA's energy lies 154, 32, 0, 33 and 120 meV per atom above the lowest of them, and r²SCAN+rVV10's figures are 165, 38, 0, 32 and 117.", "r²SCAN+rVV10's curve is scaled and tilted to fit the RPA's energies, which scatter about it by 1.0 meV per atom. The symmetry is kept, so nothing here tests whether the crystal is stable."], "on_the_method": {"uncertainty_of_the_calculation": {"bulk modulus": "2.0 GPa"}}}, "run_times": {"this_calculation": ["Our DFT code, r²SCAN+rVV10 relaxation in a fixed cell, 5 runs (3 atoms, 432 k-points, 1 step): 4 to 7 s each on 4 vCPUs (Intel Xeon), summing to 27 s."]}}